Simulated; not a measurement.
{"formula": "Mg3Co7B2", "space_group": "R-3m", "property": "relaxed structure and formation energy", "method": {"name": "r²SCAN", "program": "dft", "known_error": "On magnetic metals in our tests, it missed measured formation enthalpies by 0.08 eV per atom and volumes by 2% on average. Its competing phases and elements may have used any of our builds. Put on one zero, their energies agreed within 0.13 meV per atom in nine of ten, but about one magnetic run in fifty ended in another state."}, "notes": ["A learned potential took the relaxation's first steps, and DFT finished it. No distortion of lower symmetry was looked for, except any that an order of spins or orbitals brings, so the crystal may be unstable against one.", "The hull is built from a list of measured and predicted phases of these elements, in the same method. Most of those were relaxed by a learned potential and then loosely by DFT, which in a few left the potential's cell as it was.", "In our tests the cohesive energies of 22 transition metals missed by 0.4 eV per atom on average, and a compound carries its elements' errors in proportion.", "The states at the Fermi level are averaged over about 0.1 eV.", "A label such as Mg1 counts that element's sites, in the structure's order.", "The formation energy is relative to hcp Mg, ferromagnetic fcc Co (lower in r²SCAN than its usual form) and α-rhombohedral B.", "Our list of phases has no other structure of this formula, so none was compared.", "r²SCAN puts the magnetic metals Cr, Fe and Co too low in energy beside many of their compounds, so one that has been made can seem unstable, most of all where that element is among its competing phases. In our tests, the formation energies of CoSb, Co₂P, Zr₂Co, HfCo₂, FeGe, FeSi and Cr₃Si lay about 0.1 to 0.2 eV per atom above measured ones, but those of Pt's alloys with Cr or Fe (CrPt₃, FePt, FePt₃ and Fe₃Pt) lay about as far below.", "r²SCAN can give a metal moments that are too large, or that the real one lacks, and can choose the wrong order."], "values": {"formation_energy_eV_per_atom": -0.07, "energy_above_hull_meV_per_atom": 37, "cohesive_energy_eV_per_atom": 4.29, "band_gap_eV": 0.0, "states_at_fermi_level_per_eV_per_atom": 0.36, "unenhanced_sommerfeld_coefficient_mJ_per_K2_per_mol_of_atoms": 0.84, "density_g_per_cm3": 5.89, "volume_Å3_per_atom": 11.91, "magnetic_order": "antiferromagnetic", "kind_of_order_is_decided_in_this_method": true, "net_moment_μB_per_formula_unit": 0.0, "dimensions_of_bonding": 3, "is_polar": false, "nearest_neighbours_Å": {"Co–B": 2.02, "Co–Co": 2.42, "Mg–Co": 2.79, "Mg–B": 2.85}, "neighbours": {"Mg1": "6 B at 2.85 Å, 12 Co at 2.85 Å and 2 Mg at 2.94 Å", "Mg2": "12 Co (3 at 2.79, 3 at 2.88 and 6 at 2.90 Å) and 4 Mg (1 at 2.94 and 3 at 2.98 Å)", "Co1": "6 Co at 2.42 Å and 6 Mg at 2.88 Å [icosahedron]", "Co2": "2 B at 2.02 Å (90° apart), 5 Co (1 at 2.42, 2 at 2.46 and 2 at 2.47 Å) and 5 Mg (1 at 2.79, 2 at 2.85 and 2 at 2.90 Å) [1 more Co at 2.86 Å]", "B": "6 Co at 2.02 Å and 3 Mg at 2.85 Å"}, "lowest_mixture_of_other_formulas": [{"formula": "MgCoB", "space_group": "P2_1/c", "share_of_atoms": 0.5, "formation_energy_eV_per_atom": -0.212, "structure_is_from": "our own calculations"}, {"formula": "Co", "share_of_atoms": 0.417}, {"formula": "Mg", "share_of_atoms": 0.083}], "energy_above_that_mixture_meV_per_atom": 37}, "structure": {"cell": {"a": 4.936, "c": 20.327}, "sites": [["Mg", "3a", 0, 0, 0], ["Mg", "6c", 0, 0, 0.1448], ["Co", "3b", 0, 0, 0.5], ["Co", "18h", 0.167, 0.833, 0.263], ["B", "6c", 0, 0, 0.333]], "relaxed_in": "r²SCAN", "before_relaxation": {"source": "a calculated one from the Alexandria database", "space_group": "R-3m", "cell": {"a": 4.953, "c": 20.094}, "sites": [["Mg", "3a", 0, 0, 0], ["Mg", "6c", 0, 0, 0.1428], ["Co", "3b", 0, 0, 0.5], ["Co", "18h", 0.1651, 0.8349, 0.2633], ["B", "6c", 0, 0, 0.3345]]}}, "run_times": {"relaxation_and_ground_state": ["The learned potential PET-OMat, first guess at the structure, which DFT may not use (12 atoms): 11 s on 4 vCPUs (AMD EPYC).", "r²SCAN single point, 7 runs (12 atoms): from 10 s (320 k-points, light settings) to 23 s (320 k-points, spin-polarised, light settings) on 4 vCPUs (AMD EPYC), summing to 2.2 min.", "r²SCAN single point, 17 runs (spin-polarised): from 10 s (24 atoms, 169 k-points, light settings) to 49 s (12 atoms, 320 k-points, light settings) on 16 vCPUs (AMD EPYC), summing to 7.1 min.", "r²SCAN relaxation, 3 runs (spin-polarised, 6 steps): from 15 s (12 atoms, 320 k-points) to 29 s (24 atoms, 169 k-points) on 16 vCPUs (AMD EPYC), summing to 67 s.", "r²SCAN single point with band energies (24 atoms, 392 k-points, bands at 88 k-points, spin-polarised): 44 s on 16 vCPUs (AMD EPYC).", "Together these used 2.5 vCPU-hours."]}}